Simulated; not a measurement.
{"formula": "Ca2BiTaO6", "space_group": "P2_1/m", "property": "electric field gradients and quadrupole couplings", "method": {"name": "r²SCAN", "program": "dft", "known_error": "In our tests on 74 crystals, 83 quadrupole couplings of various elements lay typically 10% from the measured ones, and within 25% four times in five, though small ones can be far off."}, "notes": ["The gradients are for atoms at rest. Vzz is the tensor's principal value of largest size. A coupling is the size of eQVzz/h, for the isotope's tabulated quadrupole moment Q (Stone, IAEA, INDC(NDS)-0833, 2021, and for Bi arXiv:2503.19488). A site's number counts its element's sites in the structure's order. The gradients are calculated with harder PAW data than usual, which can change the gradients at elements other than Bi by about a tenth.", "Spin–orbit coupling is left out, which can move the gradients at and beside Bi and Ta. In our tests it moved some heavy elements' by next to nothing, and Bi's in Bi₂Se₃ by over half.", "The remaining notes are on the crystal's structure and ground state.", "With spin–orbit coupling a gap in r²SCAN is usually too narrow, so it needn't be nearer the real one than the gap without."], "caution": "Some of these results are doubtful; see the notes after them.", "values": {"sites": {"Ca1": {"Vzz_1e21_V_per_m2": -5.06, "asymmetry": 0.27, "isotope": "43Ca", "quadrupole_coupling_size_MHz": 4.99, "highest_NQR_line_MHz": 1.06}, "Ca2": {"Vzz_1e21_V_per_m2": -1.96, "asymmetry": 0.81, "isotope": "43Ca", "quadrupole_coupling_size_MHz": 1.93, "highest_NQR_line_MHz": 0.385}, "Bi": {"Vzz_1e21_V_per_m2": -39.5, "asymmetry": 0.29, "Vzz_axis": "towards a neighbouring O", "isotope": "209Bi", "quadrupole_coupling_size_MHz": 403, "highest_NQR_line_MHz": 66.7}, "Ta": {"Vzz_1e21_V_per_m2": 34.0, "asymmetry": 0.1, "isotope": "181Ta", "quadrupole_coupling_size_MHz": 2605, "highest_NQR_line_MHz": 558}, "O1": {"Vzz_1e21_V_per_m2": 1.56, "asymmetry": 0.83, "isotope": "17O", "quadrupole_coupling_size_MHz": 0.963, "highest_NQR_line_MHz": 0.262}, "O2": {"Vzz_1e21_V_per_m2": 4.48, "asymmetry": 0.11, "isotope": "17O", "quadrupole_coupling_size_MHz": 2.77, "highest_NQR_line_MHz": 0.83}, "O3": {"Vzz_1e21_V_per_m2": -2.97, "asymmetry": 0.52, "isotope": "17O", "quadrupole_coupling_size_MHz": 1.84, "highest_NQR_line_MHz": 0.525}, "O4": {"Vzz_1e21_V_per_m2": 2.06, "asymmetry": 0.6, "isotope": "17O", "quadrupole_coupling_size_MHz": 1.27, "highest_NQR_line_MHz": 0.36}}}, "structure": {"cell": {"a": 5.725, "b": 8.021, "c": 5.937, "beta": 90.98}, "sites": [["Ca", "2e", -0.0005, 0.25, 0.5546], ["Ca", "2e", 0.5105, 0.25, 0.0554], ["Bi", "2a", 0, 0, 0], ["Ta", "2d", 0.5, 0, 0.5], ["O", "2e", 0.1458, 0.25, 0.9225], ["O", "2e", 0.3986, 0.25, 0.4542], ["O", "4f", 0.211, 0.5579, 0.6606], ["O", "4f", 0.344, 0.5566, 0.2117]], "relaxed_in": "r²SCAN", "starting_structure": "a calculated one from the Alexandria database"}, "ground_state": {"method": "r²SCAN", "program": "dft", "energy_above_hull_meV_per_atom": 108, "magnetic_order": "none"}, "notes_on_the_results": {"notes": ["By Löwdin's projections, Bi's p orbital along the axis of Vzz holds 0.57 electrons, and the two across it 0.53 each on average. These counts move charge from anions to cations, so they compare only between sites with like neighbours, and to about 0.03 electron. In our tests an imbalance of under 0.2 electron followed the gradient poorly.", "Where the asymmetry is near 1, Vzz's sign and axis say little.", "The remaining notes are on the crystal's structure and ground state.", "Without spin–orbit coupling, a wide gap in r²SCAN of an oxide of Bi is typically within about 10% of the measured edge of absorption."]}, "run_times": {"this_property": ["r²SCAN single point with electric field gradients (20 atoms, 150 k-points, 800 eV cutoff): 34 s on 16 vCPUs (Intel Xeon).", "r²SCAN single point (20 atoms, 150 k-points): 20 s on 16 vCPUs (Intel Xeon).", "Together these used 14 vCPU-minutes."]}}